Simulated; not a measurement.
{"formula": "MoSi2", "space_group": "P6_222", "property": "infrared spectrum", "method": {"name": "r²SCAN, from the harmonic vibrations at Γ and the Born charges", "program": "dft", "known_error": "In our tests of r²SCAN on 200 measured infrared and Raman lines of 41 crystals, half of the frequencies were within 1.6% and nine in ten within 7%, soft ones worst, but no intensity was compared with a measurement."}, "notes": ["The lines are at their harmonic, transverse frequencies. Stability away from Γ wasn't calculated. Only some are described one by one, mostly the strongest. Intensities are areas, averaged over directions and for a mole of the formula as it's written. A relative one has the largest as 100, and is null where symmetry forbids the line. Brackets give the direction of the field that is absorbed. Only the main shares of the kinetic energy are given. A line with no motion named may still stretch bonds.", "The remaining notes are on the crystal's structure and ground state.", "A real form can lie above another if it is made at high pressure or temperature. DFT can also misrank two forms, as r²SCAN puts rutile above anatase, and hcp Co above bcc.", "In an intermetallic compound, boride, carbide or silicide of a transition metal, the gap in r²SCAN can be too wide as well as too narrow."], "caution": "Some of these results are doubtful; see the notes after them.", "values": {"infrared_active_lines": 6, "strongest_line_cm-1": null}, "structure": {"cell": {"a": 4.584, "c": 6.577}, "sites": [["Mo", "3c", 0.5, 0, 0], ["Si", "6i", 0.1639, 0.3278, 0]], "relaxed_in": "r²SCAN", "starting_structure": "a calculated one from the Materials Project"}, "ground_state": {"method": "r²SCAN", "program": "dft", "energy_above_hull_meV_per_atom": 30, "magnetic_order": "none"}, "notes_on_the_results": {"notes": ["In r²SCAN the gap is only 0.16 eV, under the 0.3 eV that we ask of an infrared spectrum. So the spectrum's numbers are only as calculated, and none but the number of lines counts as a value.", "By symmetry, the optical modes are A1 + 4E2, seen in Raman spectra alone; 2A2, seen in infrared spectra alone; 4E1, seen in both Raman and infrared spectra; and 3B1 + 2B2, seen in neither.", "The second strongest line, at 237 cm⁻¹, is 83% as strong as the strongest, so a small error could make them change places.", "The Born charges, as means over directions and each element's atoms, are −7.96 for Mo and 3.98 for Si.", "The remaining notes are on the crystal's structure and ground state.", "The crystal lies 30 meV per atom above another structure of this formula, a measured one (COD 1010282) in space group I4/mmm."]}, "run_times": {"this_property": ["r²SCAN DFPT Γ-point phonons, permittivity and Born charges with their ground state (9 atoms, 384 k-points, 384-point k-mesh for the field's response in a reduced basis): 89 s on 16 vCPUs (AMD EPYC)."]}}